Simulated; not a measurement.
{"formula": "SrGa2As2O7", "space_group": "R32", "property": "point defect", "of": {"defect": "Si on Ga's site"}, "method": {"name": "DD-RSH-CAM supercell at one k-point, with the atoms held where r²SCAN left them after a search in PBEsol, and corrected for its size", "program": "VASP 6.6.1, with our DFT code for the band gap and the permittivities, and pydefect 0.10.1 for the correction", "known_error": "Seventeen donors' levels were 0.19 eV from measured ones on average, but the six deeper than 0.1 eV were 0.4 off and the worst 1.7."}, "notes": ["Charges from +1 to −1 were calculated, in a supercell of 48 atoms whose images lie 10.1 Å apart. There, at one mean-value k-point, away from Γ, VASP relaxed eleven defect structures with PBEsol, and then, with r²SCAN, the best at each charge that the defect held. A relaxation stops, often at its first step in the second functional, once it is predicted to gain under 4 meV more in the first or 8 meV in the second, and that gain is counted. One that runs out of steps may have up to 50 meV left. The size correction (after Kumagai and Oba) uses a static permittivity of 5.5 to 11.3 by axis.", "Only the nearest neighbours are listed, so longer bonds may be left out.", "In our tests on nine oxides of Zn, Cd or main-group metals, DD-RSH-CAM's gap was always wider than the measured one, by 0.7 eV on average. So this gap may be too wide, and levels may lie nearer one edge or both than is given.", "The remaining notes are on the crystal's structure and ground state.", "The gap in r²SCAN is typically 20 to 30% too narrow, by our tests."], "caution": "Some of these results are doubtful; see the notes after them.", "values": {"host_band_gap_eV": 7.09, "stable_charges": null, "transition_levels": [{"charges": "+1/0", "above_valence_band_eV": 5.39, "below_conduction_band_eV": 1.7}, {"charges": "0/-1", "above_valence_band_eV": null, "below_conduction_band_eV": null}]}, "structure": {"cell": {"a": 5.26, "c": 24.33}, "sites": [["Sr", "3a", 0, 0, 0], ["Ga", "6c", 0, 0, 0.4275], ["As", "6c", 0, 0, 0.231], ["O", "3b", 0, 0, 0.5], ["O", "18f", 0.0209, 0.4006, 0.9353]], "relaxed_in": "r²SCAN", "starting_structure": "a calculated one from the Open Quantum Materials Database"}, "ground_state": {"method": "r²SCAN", "program": "our DFT code", "energy_above_hull_meV_per_atom": 10, "magnetic_order": "none"}, "notes_on_the_results": {"notes": ["The perfect crystal gains by a distortion that a defect or a carrier set off in another calculation, so it is probably unstable at 0 K, and these numbers are for the undistorted form.", "VASP then ran DD-RSH-CAM on three of the defect's structures and on the perfect cell, with the atoms held. Those are the states that were stable in r²SCAN or might become so, and the hybrid hasn't tested any other charge. The valence-band top is the perfect cell's highest level, moved by r²SCAN's step from its k-point to the true top, and the gap of 7.1 eV is DD-RSH-CAM's by our DFT code. DD-RSH-CAM's share of exact exchange falls from 100% at short range to 32% at long range, which is the inverse of the crystal's electronic permittivity, and is half way between at 0.4 Å.", "The study in r²SCAN has these doubts. At a charge of −1, but for the move of the conduction-band bottom to HSE06's, electrons are bound hardly more deeply than in the perfect crystal, if at all, and may lie on the host. So that charge isn't counted. Whether a charge more negative than +1 is stable isn't known, since that turns on an energy that this method can't give. The hybrid ran only on its structures, so a level beside a charge of −1 isn't settled here either.", "As the Fermi level rises through the gap, the defect's charge seems to go from +1 to 0, then −1. (+1/0) lies 5.39 eV above the valence-band top and 1.70 eV below the conduction-band bottom. (0/−1) isn't settled, and came out 5.48 eV above the valence-band top and 1.61 eV below the conduction-band bottom.", "Counting from the valence-band top, the study from r²SCAN's energies, in HSE06's gap of 5.4 eV, has (+1/−1) at 3.99 eV. That puts (+1/−1) 1.39 eV below HSE06's conduction-band bottom. Not all of that study's levels are settled.", "At a charge of +1, it has 4 O at 1.59 to 1.65 Å, where Ga had 4 O at 1.76 to 1.86 Å. At a charge of 0, with one unpaired electron and 65% of the atoms' spin on one As, it has 4 O at 1.59 to 1.69 Å, where Ga had 4 O at 1.76 to 1.86 Å. At a charge of −1, it has 4 O at 1.57 to 1.69 Å, where Ga had 4 O at 1.76 to 1.86 Å, and one O atom has moved 0.7 Å off its site.", "At a charge of 0, DD-RSH-CAM leaves a force of 1.6 eV/Å, net of any in the perfect cell, on an atom, so that state might gain up to some tenths of an eV by relaxing.", "At a charge of −1 at least one starting structure didn't settle, or rearranged the whole cell, and is left out."]}, "run_times": {"this_property": ["Our DFT code, r²SCAN DFPT permittivity and Born charges with their ground state (12 atoms, 49 k-points, further k-points of its own for the field's response): 23 s on 4 vCPUs (Intel Xeon 6975P-C).", "Our DFT code, RPA@r²SCAN dielectric matrix at one q-point with its ground state (12 atoms, 4 k-points, 811 empty bands, 150 eV screening cutoff): 16 s on 16 vCPUs (Intel Xeon).", "Our DFT code, DD-RSH-CAM single point (12 atoms, 36 k-points): 18 s on 16 vCPUs (AMD EPYC).", "Our DFT code, DD-RSH-CAM's screened stand-in single point with band energies (12 atoms, 36 k-points, bands at 2 k-points): 40 s on 16 vCPUs (AMD EPYC).", "Our DFT code, r²SCAN single point (12 atoms, 49 k-points): 8 s on 4 vCPUs (AMD EPYC).", "Our DFT code, HSE06 single point with band energies (12 atoms, 36 k-points, bands at 2 k-points): 37 s on 16 vCPUs (AMD EPYC).", "Our DFT code, r²SCAN single point with band energies (12 atoms, 108 k-points, bands at 4 k-points): 11 s on 4 vCPUs (AMD EPYC).", "Our DFT code, r²SCAN DFPT Γ-point phonons, permittivity and Born charges with their ground state (12 atoms, 49 k-points, further k-points of its own for the field's response): 16 s on 16 vCPUs (AMD EPYC).", "pydefect, finite-size charge corrections, 12 runs: 3 s each on 4 vCPUs (AMD EPYC), summing to 36 s.", "Its runs, timed or not, include those on the perfect crystal, and the semilocal search for the defect's structures."]}}